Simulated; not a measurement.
{"compound": "In(hfac)(Me)2", "formula": "C7H7F6InO2", "g_per_mol": 351.9, "ligands_with_charges_guessed_from_their_bond_lengths": {"hfac": "FC(F)(F)C(=O)C=C([O-])C(F)(F)F, bound by 2 O", "Me": "[CH3-], bound by 1 C"}, "crystal": "The start is a measured structure (at 223 K, Chongying Xu et al., 2000, doi:10.1021/ic990266a; COD 4320896). Some of its sites were disordered, and only one of each was kept. As it's used here, it's in I4_1/a and is made of molecules, with 8 C7H7F6InO2 in a primitive cell.", "method": "Plane-wave PAW DFT in VASP 6.6.1, at 520 eV, without spin–orbit coupling. rev-vdW-DF2 relaxed the crystal, with its cell and in its starting symmetry unless a mode at Γ proved clearly unstable, and the free molecule. r²SCAN-D4, r²SCAN+rVV10 and, in all but the dearest crystals, PBE0-D4 are single points on those structures. The compound is taken to stay this crystal and to evaporate whole: melting, other crystal forms, the loss of a ligand and decomposition weren't calculated, so a value doesn't show that it can be sublimed. Each molecule is in a cube that keeps it over 9 Å from its images, with a dipole correction. The crystal's k-mesh is 2×1×1 for its energies, in a primitive cell of 10.1×15.4×15.4 Å, and repeats over at least 10.5 Å for its relaxation. PBE0's exact exchange is cut off at 7 Å in both phases. No larger or smaller molecule was tried in the vapour. Every method shares rev-vdW-DF2's harmonic vibrations. The crystal has no thermal expansion or disorder, which overstates the entropy of sublimation and the pressure. The gas is ideal, with one conformer and any mirror image. Above its melting point the real pressure is the liquid's, which is lower. The vibrations come from finite differences, of 0.007 Å in the gas and 0.015 Å in the crystal, in a cell of 184 atoms at one k-point, with Phonopy and no dipole–dipole correction. Imaginary modes count as real, and none as under 8 cm⁻¹. By our own approximation, each group that can turn has a weak further spring, so that its entropy tends to a free rotor's and doesn't grow without limit.", "known_errors": ["In a check against measurements, rev-vdW-DF2 met our marks for enthalpies and temperatures, but missed our mark for changes between like compounds. They're mostly halides, carbonyls, cyclopentadienyls and β-diketonates, with no amide or alkoxide. Some vibrations, single points and gases' shapes were redone after its first scores.", "On 69 measured crystals the enthalpy's mean error was 13% in rev-vdW-DF2, 13% in r²SCAN-D4, 19% in r²SCAN+rVV10 and 11% in PBE0-D4, with biases of +8%, +3%, +17% and +3%. Part of that is the measurements', as two of one compound differ by 13% on average, in the 39 that have several. In rev-vdW-DF2 the change between 92 like pairs was off by 14 kJ/mol (81% of its mean size), with the right sign in 40 of the 53 changes of 10 kJ/mol or more.", "On 29, the kelvins at which a measured pressure is reached were off by 8%, 12%, 8% and 12%, in that order of methods, and the pressures by a mean 1.0, 1.6, 1.0 and 1.7 powers of ten. For the 16 metal-organics, hypothetical packings included, log10 of the calculated pressure over the measured one averaged +1.2, +1.9, +0.1 and +2.4, and 9 M(acac)3's entropies of sublimation were 12 to 20% too high, which r²SCAN+rVV10's high enthalpies offset.", "Hypothetical packings were off by 24% in 25 enthalpies and 15% in 6 temperatures, in rev-vdW-DF2. The worst temperature, ZrBr4's, was off by -44%.", "A second DFT program, our DFT code, repeated 44 early crystals' static energies on the same structures. It differed by a mean 1.5% in r²SCAN+rVV10, but was always lower in rev-vdW-DF2: by 4 to 7% for compounds with carbon, and by up to 18% for halides.", "In small crystals, 680 eV (six tested) or finer grids (five) moved the static energies by 0.6% at most. Another 3 Å on the least vacuum and the mesh's least repeat (eleven) moved them by up to 0.3%, or 2% in SbI3. A larger cell for the vibrations moved six crystals' entropies by up to 1.6%, and their lowest optical modes by up to 7%, but in 39 whose first cell had forces of over 0.04 eV/Å it moved the entropy by up to 6%, and in 17 of those a low mode by 10 to 58%. ", "For a random 30 early molecules of over 35 atoms, a longer search of the gas's shapes, from another seed, gained at most 0.6 kJ/mol (0.3% of the static energy). "], "spin": {"net_unpaired_electrons": "0", "about": "No other spin of the crystal's own molecule was calculated."}, "sublimation": [{"change": "In(hfac)(Me)2, crystal → In(hfac)(Me)2, gas", "static_energy_kJ_per_mol": {"rev-vdW-DF2": 89.8, "r²SCAN-D4": 91.0, "r²SCAN+rVV10": 107.8, "PBE0-D4": 79.1, "range": "28.7 kJ/mol, 31% of their mean size"}, "enthalpy_at_298_K_kJ_per_mol": {"rev-vdW-DF2": 83.2, "r²SCAN-D4": 84.4, "r²SCAN+rVV10": 101.1, "PBE0-D4": 72.5, "range": "28.6 kJ/mol, 34% of their mean size"}, "entropy_at_298_K_and_1_bar_J_per_mol_K": 245, "zero_point_change_kJ_per_mol": -4.2}], "vapour_pressure_over_the_crystal": {"°C": [-50, 0, 25, 50], "log10_Pa": {"r²SCAN-D4": [-2.0, 3.0, 4.1], "r²SCAN+rVV10": [-5.9, -1.5, 0.1, 1.4], "PBE0-D4": [0.8, 3.9, 5.1, 6.1]}, "K_at_which_it_is_133_Pa_(1_Torr)": {"rev-vdW-DF2": 277, "r²SCAN-D4": 281, "r²SCAN+rVV10": 337, "PBE0-D4": 242, "range": "95 K, 33% of their mean size"}}, "parts_of_the_first_static_energy_kJ_per_mol": {"parting_the_rigid_molecules_in_rev-vdW-DF2": 100.5, "their_relaxing_in_the_gas_in_rev-vdW-DF2": -10.7, "the_D4_term_of_r²SCAN-D4": 46.2, "the_D4_term_of_PBE0-D4": 82.0}, "in_rev-vdW-DF2": {"mean_bonds_Å": {"measured": {"In–O": 2.308, "In–C": 2.14}, "relaxed_crystal": {"In–O": 2.333, "In–C": 2.137}, "gas": {"In–O": 2.25, "In–C": 2.142}}, "crystal": {"density_g_per_cm3": 2.18, "short_contacts_between_molecules_Å": {"F···F": 2.72, "F···H": 2.49, "F···C": 3.2, "In···O": 2.77}, "lowest_optical_modes_at_Γ_cm-1": "13 20 21 21 22 25 25 25 28 31 31 31", "space_group": "I4_1/a", "hall_symbol": "I 4bw -1bw", "cell_Å_and_degrees": [20.63, 20.63, 10.078, 90.0, 90.0, 90.0], "fractional_sites": "In 0.5569 0.6848 0.5328; F 0.6841 0.7585 0.1290; F 0.6212 0.6802 0.0577; F 0.5974 0.7812 0.0102; F 0.5231 0.9264 0.4549; F 0.4254 0.8841 0.4524; F 0.4721 0.9116 0.2657; O 0.5907 0.6969 0.3132; O 0.5075 0.7838 0.4848; C 0.5469 0.8023 0.2618; C 0.5828 0.7453 0.2389; C 0.5141 0.8172 0.3792; C 0.6212 0.7415 0.1070; C 0.4834 0.8853 0.3862; C 0.6431 0.7261 0.6138; C 0.4752 0.6251 0.4864; H 0.5464 0.8386 0.1834; H 0.6470 0.7759 0.5752; H 0.6859 0.6984 0.5829; H 0.6401 0.7268 0.7225; H 0.4317 0.6547 0.5047; H 0.4742 0.5815 0.5484; H 0.4779 0.6119 0.3809"}, "gas": {"In(hfac)(Me)2": {"search": "The learned potential OrbMol-v2 relaxed 16 shaken starts, with any groups turned, and no other isomer tried. DFT relaxed the shape that it has in the crystal's start, and the potential's lowest. The first ended lower, by 0.7 kJ/mol.", "ligand_atoms_at_bonding_distance": "In has 2 C and 2 O", "dipole_D": 2.93, "symmetry_within_0.3_Å_with_its_nearly_free_rotors_taken_as_round": {"symmetry_number": 1}, "structure_Å": "In -0.101 -0.515 -1.950; F 3.266 1.601 0.985; F 1.837 3.221 0.584; F 1.850 2.225 2.543; F -1.518 -2.420 2.444; F -3.121 -1.039 1.850; F -1.708 -0.464 3.427; O 1.137 0.797 -0.609; O -1.120 -1.028 -0.010; C 0.053 0.427 1.514; C 0.984 0.997 0.634; C -0.900 -0.529 1.134; C 1.991 2.020 1.204; C -1.821 -1.109 2.232; C 1.198 -2.201 -2.174; C -1.459 0.943 -2.738; H 0.081 0.734 2.555; H 0.919 -2.948 -1.420; H 2.228 -1.868 -1.991; H 1.129 -2.644 -3.174; H -1.870 1.509 -1.892; H -2.277 0.461 -3.288; H -0.925 1.627 -3.409"}}}, "doubts": ["Some of these results are doubtful; see the notes after them."], "notes_on_the_results": {"doubts": ["The relaxed volume is unusually far from the measured one.", "Free In(hfac)(Me)2 has 1 mode under 15 cm⁻¹ in size. Unless it's only a group's turning, such a mode swings too far in the harmonic model, and each may overstate the pressure two to four times."]}, "run_times": ["r²SCAN single point on a molecule, to choose its spin, in VASP (23 atoms): 54 s on 16 vCPUs (AMD EPYC).", "rev-vdW-DF2 relaxation of a crystal and its cell in VASP (184 atoms): 4,556 s on 16 vCPUs (AMD EPYC).", "rev-vdW-DF2 force constants of a crystal by finite differences in VASP, 5 runs (184 atoms): 3,671 to 6,705 s each on 16 vCPUs (AMD EPYC).", "phonons and free energies from the force constants, in Phonopy (184 atoms): 7 s on 4 vCPUs (AMD EPYC).", "single points on a crystal, up to r²SCAN+rVV10, in VASP (184 atoms): 1,213 s on 16 vCPUs (AMD EPYC).", "single points on a crystal, up to PBE0, in VASP (184 atoms): 4,789 s on 32 vCPUs (Intel Xeon).", "rev-vdW-DF2 single point on a molecule in its crystal's shape, in VASP (23 atoms): 116 s on 16 vCPUs (AMD EPYC).", "a search of a molecule's shapes, with the learned potential OrbMol-v2 (23 atoms): 35 s on 8 vCPUs (AMD EPYC).", "rev-vdW-DF2 relaxation of a molecule in VASP, 2 runs (23 atoms): 996 to 1,932 s each on 16 vCPUs (AMD EPYC, Intel Xeon).", "rev-vdW-DF2 force constants of a molecule by finite differences in VASP, 3 runs (23 atoms): 1,513 to 2,194 s each on 16 vCPUs (AMD EPYC, Intel Xeon).", "single points on a molecule, up to r²SCAN+rVV10, in VASP (23 atoms): 341 s on 16 vCPUs (AMD EPYC).", "single points on a molecule, up to PBE0, in VASP (23 atoms): 152 s on 16 vCPUs (AMD EPYC)."]}